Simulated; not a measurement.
{"formula": "Ce2PrSmN4", "space_group": "P2/m", "property": "relaxed structure and formation energy", "method": {"name": "r²SCAN", "program": "our DFT code", "known_error": "On compounds of trivalent lanthanides with 4f in the core in our tests, it missed measured volumes by 1.5% and five formation enthalpies by 0.1 eV per atom on average. Its competing phases and elements may have used any of our builds. Put on one zero, their energies agreed within 0.13 meV per atom in nine of ten, but about one magnetic run in fifty ended in another state."}, "notes": ["A learned potential took the relaxation's first steps, and DFT finished it. No distortion of lower symmetry was looked for, except any that an order of spins or orbitals brings, so the crystal may be unstable against one.", "The hull is built from a list of measured and predicted phases of these elements, in the same method. Most of those were relaxed by a learned potential and then loosely by DFT, which in a few left the potential's cell as it was.", "The states at the Fermi level are averaged over about 0.1 eV.", "A label such as Ce1 counts that element's sites, in the structure's order.", "The formation energy is relative to fcc Ce, double hcp Pr, rhombohedral Sm and N₂ molecules.", "Our list of phases has no other structure of this formula, so none was compared.", "Pr and Sm are calculated as trivalent, with their 4f electrons held in the core, so those moments and levels are left out. Their PAW files are pslibrary's, regenerated with an added f projector that was set by agreement with VASP.", "Holding 4f in the core leaves false steps in formation energy from one lanthanide to the next. The energy above the hull mostly cancels these steps. r²SCAN leaves the 4f electron of trivalent Ce at the Fermi level, which can make an insulator a metal. A partly filled 4f shell has several states in r²SCAN, and a calculation can end in one that is up to 0.1 eV per atom above the lowest. A frozen 4f shell overstates the lanthanides' contraction.", "r²SCAN can give a metal moments that are too large, or that the real one lacks, and can choose the wrong order.", "The moment on Ce is the spin alone, without the orbital moment, which opposes the spin and is usually larger."], "structure": {"cell": {"a": 6.242, "b": 3.601, "c": 6.243, "beta": 109.44}, "sites": [["Ce", "1a", 0, 0, 0], ["Ce", "1f", 0, 0.5, 0.5], ["Pr", "1e", 0.5, 0.5, 0], ["Sm", "1g", 0.5, 0, 0.5], ["N", "2m", 0.2377, 0, 0.7403], ["N", "2n", 0.2419, 0.5, 0.2526]], "relaxed_in": "r²SCAN", "before_relaxation": {"source": "a calculated one from the Alexandria database", "space_group": "P2/m", "cell": {"a": 6.23, "b": 3.6, "c": 6.234, "beta": 109.46}, "sites": [["Ce", "1a", 0, 0, 0], ["Ce", "1f", 0, 0.5, 0.5], ["Pr", "1e", 0.5, 0.5, 0], ["Sm", "1g", 0.5, 0, 0.5], ["N", "2m", 0.2329, 0, 0.7405], ["N", "2n", 0.2369, 0.5, 0.2496]]}}, "values": {"formation_energy_eV_per_atom": -1.675, "energy_above_hull_meV_per_atom": 3, "band_gap_eV": 0.0, "states_at_fermi_level_per_eV_per_atom": 0.51, "unenhanced_sommerfeld_coefficient_mJ_per_K2_per_mol_of_atoms": 1.2, "density_g_per_cm3": 7.87, "volume_Å3_per_atom": 16.54, "magnetic_order_without_the_4f_moments_of_Pr_and_Sm": "antiferromagnetic", "kind_of_order_is_decided_in_this_method": true, "net_moment_without_the_4f_moments_of_Pr_and_Sm_μB_per_formula_unit": 0.0, "dimensions_of_bonding": 3, "is_polar": false, "nearest_neighbours_Å": {"Ce–N": 2.49, "Sm–N": 2.56, "Pr–N": 2.6}, "neighbours": {"Ce1": "6 N (4 at 2.53 and 2 at 2.54 Å), 6 Ce at 3.60 Å, 4 Pr at 3.60 Å and 2 Sm at 3.61 Å [CeN₆ octahedron]", "Ce2": "6 N at 2.49 Å, 6 Ce at 3.60 Å, 4 Sm at 3.60 Å and 2 Pr at 3.61 Å [CeN₆ octahedron]", "Pr": "6 N at 2.60 Å, 2 Pr at 3.60 Å, 6 Ce (4 at 3.60 and 2 at 3.61 Å) and 4 Sm at 3.60 Å [PrN₆ octahedron]", "Sm": "6 N at 2.56 Å, 2 Sm at 3.60 Å, 6 Ce (4 at 3.60 and 2 at 3.61 Å) and 4 Pr at 3.60 Å [SmN₆ octahedron]", "N1": "3 Ce (2 at 2.49 and 1 at 2.54 Å), 1 Sm at 2.56 Å and 2 Pr at 2.60 Å", "N2": "3 Ce (1 at 2.49 and 2 at 2.53 Å), 2 Sm at 2.56 Å and 1 Pr at 2.60 Å"}, "lowest_mixture_of_other_formulas": [{"formula": "CePrN2", "space_group": "R-3m", "share_of_atoms": 0.5, "formation_energy_eV_per_atom": -1.621, "structure_is_by_analogy": true}, {"formula": "CeSmN2", "space_group": "R-3m", "share_of_atoms": 0.5, "formation_energy_eV_per_atom": -1.733, "structure_is_by_analogy": true}], "energy_above_that_mixture_meV_per_atom": 3}, "notes_on_the_results": {"notes": ["Through its 6 N, Ce1 shares edges with 6 Ce, 4 Pr and 2 Sm, and corners with 6 Sm. Through its 6 N, Ce2 shares edges with 6 Ce, 2 Pr and 4 Sm, and corners with 6 Pr. Through its 6 N, Pr shares edges with 6 Ce, 2 Pr and 4 Sm, and corners with 6 Ce. Through its 6 N, Sm shares edges with 6 Ce, 4 Pr and 2 Sm, and corners with 6 Ce."]}, "run_times": {"relaxation_and_ground_state": ["The learned potential PET-OMat, first guess at the structure, which DFT may not use (8 atoms): 13 s on 4 vCPUs (AMD EPYC).", "Our DFT code, r²SCAN single point, 9 runs (8 atoms): from 12 s (80 k-points, spin-polarised) to 33 s (240 k-points, spin-polarised, light settings) on 4 vCPUs (Intel Xeon), summing to 3.2 min.", "Our DFT code, r²SCAN single point, 12 runs (spin-polarised): from 16 s (8 atoms, 672 k-points) to 53 s (32 atoms, 60 k-points, light settings) on 16 vCPUs (Intel Xeon), summing to 5.8 min.", "Our DFT code, r²SCAN relaxation (8 atoms, 288 k-points, spin-polarised, 6 steps): 29 s on 16 vCPUs (Intel Xeon).", "Our DFT code, r²SCAN single point (8 atoms, 240 k-points, spin-polarised, light settings): 2.3 min on 4 vCPUs (Intel Xeon).", "Our DFT code, r²SCAN single point, 2 runs (spin-polarised, light settings): 39 s (16 atoms, 128 k-points) and 63 s (32 atoms, 64 k-points) on 16 vCPUs (Intel Xeon).", "Our DFT code, r²SCAN single point with band energies (16 atoms, 336 k-points, bands at 258 k-points, spin-polarised): 77 s on 16 vCPUs (Intel Xeon).", "Together these used 2.9 vCPU-hours."]}}